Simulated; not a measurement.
{"formula": "Mg2Si", "space_group": "Fm-3m", "property": "the electronic and static permittivities, Born charges and optical vibrations at Γ", "method": {"name": "the dielectric response, starting from the crystal as relaxed in r²SCANh", "program": "our DFT code", "run_in": "r²SCANh", "by_quantity": ["birefringence: r²SCANh, of the electrons alone, at long wavelengths; in size", "refractive index: r²SCANh, of the electrons alone, at long wavelengths"], "in_general": "Perturbation theory gives the electronic permittivity and, except in most magnets, the Born charges. Where it can't take the ground state's functional, another stands in. Harmonic vibrations give the ions' part. Against measurements, r²SCAN's electronic permittivity was typically 5% off (HSE06's 2%), at worst 31% high or 66% low, and the top frequency 3%. Across 120 crystals, r²SCAN's static permittivity was typically 4% off below 20, and 21% above. Our DFT code gives the electrons' response and force constants. A repeat uses VASP. Our own scripts take slopes where runs give only forces or Berry phases, impose symmetry and sum rules, find the modes, and apply Gonze and Lee's formulas.", "caveats": ["Our DFT code calculated the response to a field and the vibrations at Γ by perturbation theory in r²SCANh, for the relaxed crystal. The field's k-mesh was a little too coarse. So the response is corrected by two thirds of the change that r²SCAN shows from that mesh to a converged one, since HSE06's electronic permittivity changed by about that share in our tests."]}, "structure": {"cell": {"a": 6.33}, "sites": [["Mg", "8c", 0.25, 0.25, 0.25], ["Si", "4a", 0, 0, 0]], "relaxed_in": "r²SCANh", "starting_structure": "a measured one from the Crystallography Open Database"}, "values": {"electronic_permittivity": 12.1, "static_permittivity": 19.0, "refractive_index": 3.478, "birefringence": 0, "lowest_optical_vibration_at_Γ_in_cm⁻¹": 267, "highest_vibration_at_Γ_without_the_longitudinal_shift_in_cm⁻¹": 286, "highest_vibration_at_Γ_with_the_longitudinal_shift_in_cm⁻¹": 359}, "notes_on_the_results": {"notes": ["Our DFT code calculated the response to a field and the vibrations at Γ by perturbation theory in r²SCANh, for the relaxed crystal. The field's k-mesh was a little too coarse. So the response is corrected by two thirds of the change that r²SCAN shows from that mesh to a converged one, since HSE06's electronic permittivity changed by about that share in our tests. Uncorrected, its mean is 11.70.", "Electronic permittivity ε∞, with the ions held: 12.10. Well below the gap and above the vibrations, the mean gives a refractive index of 3.478.", "Born charges in e, as means over directions: Mg +1.80, Si −3.60.", "Static permittivity, with the ions free and the cell held: 19.0. The ions' part comes from the vibration at 286 cm⁻¹, whose kinetic energy is 63% Si and 37% Mg.", "Optical vibrations at Γ, without the longitudinal shift, in cm⁻¹: 267 (×3), 286* (×3). Those marked * are infrared-active. The lowest one's kinetic energy is 100% Mg, and the highest one's 63% Si and 37% Mg. With the field that a long polar wave brings, the highest frequency in any direction is 359 cm⁻¹."]}, "run_times": {"this_calculation": ["Our DFT code, r²SCANh DFPT Γ-point phonons with their ground state (3 atoms, 6×6×6 k-mesh): 23 s on 16 vCPUs (Intel Xeon).", "Our DFT code, r²SCANh single point (3 atoms, 4×4×4 k-mesh): 3 s on 16 vCPUs (Intel Xeon).", "Our DFT code, r²SCANh DFPT permittivity and Born charges with their ground state, 2 runs (3 atoms): 19 s (4×4×4 k-mesh) and 20 s (7×7×7 k-mesh) on 16 vCPUs (Intel Xeon).", "Our DFT code, r²SCAN DFPT permittivity and Born charges with their ground state, 2 runs (3 atoms): 6 s (7×7×7 k-mesh) and 22 s (6×6×6 k-mesh, 8×8×8 k-mesh for the field's response in a reduced basis) on 4 vCPUs (Intel Xeon).", "Together these used 19 vCPU-minutes."]}}